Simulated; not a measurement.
{"formula": "Au5Ga4", "space_group": "I4/m", "property": "plasma frequency and Fermi velocity", "method": {"name": "r²SCAN", "program": "The DFT code and BoltzTraP2 26.3.1", "known_error": "In our tests on 28 metals, its plasma frequencies missed the measured ones by 13% in the median and were mostly too high, most of all in the magnets Fe and FeSn, at 1.7 and 2.6 times the measured."}, "notes": ["BoltzTraP2 interpolated the bands from 3515 irreducible k-points. The sums over the Fermi surface are at 300 K, without spin–orbit coupling. The plasma frequency is Drude's, unscreened. All electrons are taken to have one mean free path λ, which isn't calculated. Correlations that make electrons heavier are left out."], "structure": {"cell": {"a": 9.744, "c": 3.884}, "sites": [["Au", "2a", 0, 0, 0], ["Au", "8h", 0.289, 0.4332, 0], ["Ga", "8h", 0.0943, 0.2738, 0]], "relaxed_in": "r²SCAN", "starting_structure": "a calculated one from the Alexandria database"}, "values": {"plasma_frequency_eV": 4.79, "rms_fermi_velocity_1e5_m_per_s": 7.44, "resistivity_times_mean_free_path_1e-16_ohm_m2": 16.8, "lowest_plasma_frequency_eV": 4.56, "highest_plasma_frequency_eV": 5.23, "resistivity_times_mean_free_path_along_best_axis_1e-16_ohm_m2": 14.0, "resistivity_times_mean_free_path_along_worst_axis_1e-16_ohm_m2": 18.7}, "ground_state": {"method": "r²SCAN", "program": "dft", "energy_above_hull_meV_per_atom": 115, "magnetic_order": "none"}, "notes_on_the_results": {"notes": ["The plasma frequency is 4.56 eV in the ab plane and 5.23 along c, with a root mean square of 4.79. On their own k-mesh, these sums have 0.33 states per eV and atom at the Fermi level.", "The resistivity times λ is 18.7 × 10⁻¹⁶ Ω m² in the ab plane and 14.0 along c, with a harmonic mean of 16.8."]}, "run_times": {"this_property": ["r²SCAN single point with band energies (9 atoms, 320 k-points, bands at 56 k-points): 27 s on 4 vCPUs (Intel Xeon).", "r²SCAN single point with band energies, 11 runs (9 atoms, 320 k-points): from 11 s (bands at 320 k-points) to 32 s (bands at 655 k-points) on 16 vCPUs, summing to 4.3 min.", "BoltzTraP2, band interpolation and Boltzmann transport, 4 runs (9 atoms): from 5 s (6 bands, 56 irreducible k-points) to 15 s (7 bands, 1,311 irreducible k-points) on 4 vCPUs (AMD EPYC), summing to 40 s.", "BoltzTraP2, band interpolation and Boltzmann transport (9 atoms, 7 bands, 3,515 irreducible k-points): 50 s on 32 vCPUs (Intel Xeon).", "Together these used 1.7 vCPU-hours."]}}